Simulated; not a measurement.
{"series": "BHOC(CF3)(CHC(CF3)(O))*, on the clean faces of conductors", "what_changes": "the face", "about": "These values are gathered from the members' own records, and the series may have further members that aren't given here. A pair of members is compared in the methods that have both. The methods disagree on it if two put it in opposite orders, each by more than any stated margin, and it's otherwise too close to tell if one is within that margin. Signs are counted likewise. A percentage is null where the mean size is within the margin. Agreement between methods doesn't show that they're right.", "quantities": [{"quantity": "the energy of BH3(g) + 2 H2O(g) + 5 CH4(g) + 6 HF(g) → BHOC(CF3)(CHC(CF3)(O))* + 15.5 H2(g), in eV", "methods_and_checks": ["Plane-wave PAW DFT. rev-vdW-DF2 made the structures and vibrations, from starts that learned potentials proposed, and r²SCAN+rVV10, optB88-vdW and RPBE are single points on those structures. optB88-vdW is close kin to rev-vdW-DF2, so their agreement shows little, and RPBE has no dispersion, so it binds large fragments too weakly. A star marks what is adsorbed. Each fragment is alone in its cell on a clean face, where a film that grows is crowded and rough. Energies are electronic, with no zero-point energy unless they say so. Against 9 binding energies of H, O and small molecules on Ru, Rh and Ir, derived from measurements, the mean absolute error was 0.33 eV (29% of the mean size) in rev-vdW-DF2, 0.49 (43%) in r²SCAN+rVV10, 0.33 (29%) in optB88-vdW and 0.29 (25%) in RPBE. In rev-vdW-DF2, all of them were too strong. RPBE's error is mostly that of NH₃ and two alkanes, which it binds too weakly or not at all. In rev-vdW-DF2, 7 differences between them of over 0.2 eV (0.61 on average) were 25% off, and 100% had the right sign. So rev-vdW-DF2 missed our pass mark (0.2 eV and 25%, with differences under 50% off and 85% right in sign). Trends between faces are barely tested. No measured case had a halogen, a precursor or a large ligand, or was on Mo or a compound."], "members": [{"member": "Cu(111)", "rev-vdW-DF2": 8.24, "r²SCAN+rVV10": 8.37, "optB88-vdW": 7.96, "RPBE": 12.0}, {"member": "Ir(100)", "rev-vdW-DF2": 5.62, "r²SCAN+rVV10": 5.78, "optB88-vdW": 5.4, "RPBE": 9.46}, {"member": "Ir(111)", "note": "In DFT 3 of its 5 starts didn't stay whole, and the lowest of those became BOC(CF3)(CHC(CF3)(O))* + H*, so this minimum may be a high and short-lived one, whose energy is no guide to how strongly the face binds it.", "rev-vdW-DF2": 6.22, "r²SCAN+rVV10": 6.4, "optB88-vdW": 6.0, "RPBE": 10.15}, {"member": "Ir(211)", "rev-vdW-DF2": 5.47, "r²SCAN+rVV10": 5.62, "optB88-vdW": 5.24, "RPBE": 9.09}, {"member": "Rh(100)", "note": "In DFT 2 of its 5 starts didn't stay whole, and the lowest of those became BOC(CF3)(CHC(CF3)(O))* + H*, so this minimum may be a high and short-lived one, whose energy is no guide to how strongly the face binds it.", "rev-vdW-DF2": 5.67, "r²SCAN+rVV10": 5.71, "optB88-vdW": 5.6, "RPBE": 9.6}, {"member": "Rh(111)", "rev-vdW-DF2": 5.65, "r²SCAN+rVV10": 5.75, "optB88-vdW": 5.52, "RPBE": 9.61}, {"member": "Rh(211)", "note": "In DFT 1 of its 4 starts didn't stay whole, and the lowest of those became BOC(CF3)(CHC(CF3)(O))* + H*, so this minimum may be a high and short-lived one, whose energy is no guide to how strongly the face binds it.", "rev-vdW-DF2": 5.55, "r²SCAN+rVV10": 5.67, "optB88-vdW": 5.44, "RPBE": 9.38}, {"member": "Ru(0001)", "note": "In DFT 1 of its 4 starts didn't stay whole, and the lowest of those became cyclo[BHC(CF3)(CHC(CF3)(O))O]*, so this minimum may be a high and short-lived one, whose energy is no guide to how strongly the face binds it.", "rev-vdW-DF2": 5.34, "r²SCAN+rVV10": 5.53, "optB88-vdW": 5.25, "RPBE": 9.39}], "agreement": {"margin": 0.05, "all methods but RPBE": {"on_each_member's_sign": {"agree": 8, "disagree": 0}, "on_each_pair's_order": {"agree": 21, "disagree": 1, "too_close_to_tell": 6}}, "all methods": {"on_each_member's_sign": {"agree": 8, "disagree": 0}, "on_each_pair's_order": {"agree": 20, "disagree": 2, "too_close_to_tell": 6}}, "r²SCAN+rVV10 against rev-vdW-DF2": {"on_each_member's_sign": {"agree": 8, "disagree": 0}, "on_each_pair's_order": {"agree": 23, "disagree": 0, "too_close_to_tell": 5}, "mean_difference": 0.134, "mean_absolute_difference_as_percent_of_the_mean_size": 2.2, "mean_absolute_difference_in_changes_between_members_as_percent_of_their_mean_size": 6.5}, "optB88-vdW against rev-vdW-DF2": {"on_each_member's_sign": {"agree": 8, "disagree": 0}, "on_each_pair's_order": {"agree": 23, "disagree": 0, "too_close_to_tell": 5}, "mean_difference": -0.169, "mean_absolute_difference_as_percent_of_the_mean_size": 2.8, "mean_absolute_difference_in_changes_between_members_as_percent_of_their_mean_size": 10.6}, "RPBE against rev-vdW-DF2": {"on_each_member's_sign": {"agree": 8, "disagree": 0}, "on_each_pair's_order": {"agree": 23, "disagree": 1, "too_close_to_tell": 4}, "mean_difference": 3.87, "mean_absolute_difference_as_percent_of_the_mean_size": 64.7, "mean_absolute_difference_in_changes_between_members_as_percent_of_their_mean_size": 18.0}}}]}